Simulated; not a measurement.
{"material": "TiZn₂ on Ge(001)", "family": "metallic compounds on silicon and germanium", "design": {"semiconductor": "Ge", "face": "(001)", "contact": "TiZn2"}, "name": "TiZn₂ on Ge(001)", "semiconductor": "Ge", "semiconductor_face": "(001)", "contact": "TiZn2", "contact_structure": "relaxed from COD 1527930", "contact_space_group": "P6_3/mmc", "spin": "none, so any magnetic order is left out", "terminating_element": null, "segregated_element": null, "method": "Periodic cells of alternating semiconductor and contact, each with two interfaces and its own orientation of the contact, which takes the strain. The learned potential PET-MAD chose each cell's endings and arrangement. Our DFT code then relaxed all but the semiconductor's middle in r²SCAN (PAW, 480 eV). A barrier joins r²SCAN's Fermi level to the bulk's HSE06 band edges through the electrostatic potential in that middle, with spin–orbit coupling in the valence edge. It and the interface energy are means of the cell's two interfaces. The interface energy is against the bulk semiconductor and the strained contact, whose strain energy is the learned potential's, at the chemical potentials given, which are in the middle of any range that is left free, and against the pure element for any added atoms. That with no reservoir has each cell at the potentials that favour it least, of those that the two crystals allow. A relaxation has settled once its forces are under 0.12 eV/Å and the next step promises under 0.03 eV, or once they are under 0.35 eV/Å and two steps have gained under 0.03 eV.", "check_against_measurements": {"summary": "This method failed its comparison with measurements on such contacts. Against published barriers of 12 compound contacts on Si and Ge, half of them sputtered nitrides and most with one reading, it was 0.30 eV off (root mean square). The difference between two contacts was 0.36 eV off, which is worse than the 0.26 eV of predicting none, and had the right sign in only 7 of 18 pairs that differ by 0.2 eV or more. Three of the nitrides, including the worst miss, had an amorphous layer at the interface, which the calculation lacks, but it fails without them too. SiGe and interface energies are unchecked. So these values are this method's, and aren't known to be a real contact's.", "properties": {}}, "known_limit": "In the comparison with measurements, six of the seven contacts on Ge whose electron barriers were calculated under 0.35 eV measure 0.49 to 0.60 eV. So a low calculated electron barrier on Ge, or a high one for holes, is probably not a real contact's.", "notes": ["every interface is clean and at 0 K; the search lets the outer 3 to 4 Å of each crystal mix, which for a reactive metal can take up most or all of the contact, as that may be only 11 Å thick", "the search is short and can miss the lowest arrangement, and the barriers have no image lowering or band bending", "the k-mesh is shifted to leave out the zone's centre, so states at a band's very edge aren't sampled; a negative barrier means that the Fermi level lies in the band, and its size is rough", "VASP supplied the band edges' small steps from the k-mesh to the true extrema, and the spin–orbit shift"], "caution": "Some of these results are doubtful; see the notes after them.", "electron_barrier_eV": 0.49, "hole_barrier_eV": 0.17, "hse06_band_gap_eV": 0.65, "interface_energy_J_per_m2": 0.56, "interface_energy_with_no_reservoir_J_per_m2": 0.72, "values_are": "means over the cells", "cells_without_a_result": 0, "barrier_standard_error_eV": 0.14, "barrier_standard_error_is": "from the 0.14 eV by which such a contact's cells usually scatter", "chemical_potentials_against_the_elements_eV": {"Ge": 0.0, "Ti": -0.33, "Zn": -0.17}, "cells": [{"contact_face": "(10-10)", "contact_strains_percent": [-1.4, -5.9], "area_angstrom2": 112.7, "formula": "Ge110Ti44Zn74", "electron_barrier_eV": 0.49, "hole_barrier_eV": 0.17, "interface_energy_J_per_m2": 0.56, "depth_of_the_deepest_atom_whose_bonding_differs_from_the_bulks_angstrom": 4.4, "k_mesh": [4, 2, 1], "largest_force_eV_per_angstrom": 0.04, "relaxation_settled": true, "thickest_mixed_layer_angstrom": 2.9, "contact_atoms": 118, "contact_atoms_over_3.6_angstrom_from_the_semiconductors": 63, "structure_from_the_learned_potential": {"lattice_angstrom": [[4.013, 8.027, 0.0], [-12.04, 4.013, 0.0], [2.608, -4.124, 36.733]], "species": ["Ti", "Zn", "Zn", "Zn", "Ti", "Ti", "Ti", "Ti", "Ti", "Zn", "Zn", "Zn", "Zn", "Zn", "Zn", "Zn", "Zn", "Zn", "Zn", "Zn", "Zn", "Ge", "Zn", "Ge", "Zn", "Zn", "Ti", "Ti", "Ti", "Ti", "Ti", "Zn", "Zn", "Zn", "Ti", "Ge", "Ge", "Ge", "Ge", "Zn", "Zn", "Ti", "Zn", "Ge", "Ge", "Ge", "Ge", "Ge", "Ge", "Ge", "Ge", "Ge", "Ge", "Ge", "Ge", "Ge", "Ge", "Ge", "Ge", "Ge", "Ge", "Ge", "Ge", "Ge", "Ge", "Ge", "Ge", "Ge", "Ge", "Ge", "Ge", "Ge", "Ge", "Ge", "Ge", "Ge", "Ge", "Ge", "Ge", "Ge", "Ge", "Ge", "Ge", "Ge", "Ge", "Ge", "Ge", "Ge", "Ge", "Ge", "Ge", "Ge", "Ge", "Ge", "Ge", "Ge", "Ge", "Ge", "Ge", "Ge", "Ge", "Ge", "Ge", "Ge", "Ge", "Ge", "Ge", "Ge", "Ge", "Ge", "Ge", "Ge", "Ge", "Ge", "Ge", "Ge", "Ge", "Ge", "Ge", "Ge", "Ge", "Ge", "Ge", "Ge", "Ge", "Ge", "Ge", "Ge", "Ge", "Ge", "Ge", "Ge", "Ge", "Ge", "Ge", "Ge", "Ge", "Ge", "Ge", "Ti", "Ge", "Ge", "Ge", "Ti", "Zn", "Ge", "Ge", "Zn", "Ti", "Ti", "Zn", "Ge", "Ti", "Ti", "Ti", "Ge", "Ge", "Zn", "Ti", "Ti", "Ti", "Zn", "Ti", "Ti", "Ti", "Zn", "Zn", "Zn", "Zn", "Zn", "Zn", "Zn", "Zn", "Zn", "Zn", "Zn", "Zn", "Zn", "Zn", "Zn", "Zn", "Zn", "Zn", "Ti", "Ti", "Ti", "Ti", "Ti", "Ti", "Zn", "Zn", "Zn", "Zn", "Zn", "Zn", "Ti", "Ti", "Ti", "Ti", "Ti", "Ti", "Zn", "Zn", "Zn", "Zn", "Zn", "Zn", "Zn", "Zn", "Zn", "Zn", "Zn", "Zn", "Zn", "Zn", "Zn", "Zn", "Zn", "Zn", "Ti", "Ti", "Ti", "Ti", "Ti", "Ti", "Zn", "Zn", "Zn"], "cartesian_positions_angstrom": [[-4.069, 7.004, -15.862], [-10.794, 5.8, -15.836], [-4.055, 9.744, -15.824], [-1.48, 5.816, -15.825], [-1.499, 8.551, -15.822], [1.13, 4.562, -15.761], [-1.358, 3.084, -15.733], [-8.22, 4.494, -15.714], [-6.644, 11.054, -15.699], [2.571, 6.748, -14.991], [1.236, 8.855, -14.994], [-5.515, 4.761, -14.995], [-6.791, 6.736, -14.985], [-4.091, 2.753, -14.967], [-8.056, 8.902, -14.938], [-9.143, 6.847, -14.446], [-0.419, 0.796, -14.422], [0.18, 6.792, -14.415], [-3.13, 4.887, -14.34], [-5.657, 8.74, -14.294], [-6.447, 2.593, -14.223], [-2.813, 7.725, -13.82], [0.52, 2.923, -13.556], [-4.802, 10.934, -13.55], [-10.134, 4.794, -13.48], [-0.801, 4.786, -13.442], [-0.696, 8.904, -12.845], [-4.894, 6.463, -12.797], [2.007, 5.097, -12.768], [-7.402, 5.101, -12.746], [-2.186, 2.555, -12.679], [1.929, 7.849, -12.635], [-4.962, 3.711, -12.575], [-7.404, 7.879, -12.577], [-7.526, 10.597, -12.517], [-9.4, 6.671, -11.809], [-0.062, 1.055, -11.785], [-2.93, 4.993, -11.737], [-0.049, 6.573, -11.705], [-5.257, 8.868, -11.718], [-3.019, 7.87, -11.352], [0.158, 3.814, -10.95], [-8.314, 3.193, -10.982], [-3.849, 2.089, -10.821], [-6.162, 5.955, -10.453], [2.571, 6.018, -10.329], [-2.159, 9.963, -10.099], [-6.617, 10.067, -10.001], [-1.657, 2.19, -9.784], [-1.635, 5.934, -9.786], [-10.456, 6.068, -9.648], [-6.022, 4.09, -8.731], [-6.164, 7.923, -8.762], [2.143, 7.981, -8.692], [1.995, 4.21, -8.515], [-10.02, 3.95, -8.522], [-2.018, 8.041, -8.499], [-1.929, 4.058, -8.248], [-4.131, 7.996, -7.216], [0.092, 8.044, -7.188], [-7.968, 4.009, -7.161], [-8.016, 7.983, -7.131], [-4.1, 4.033, -7.12], [-8.015, 12.013, -7.081], [0.096, 4.085, -6.935], [0.014, 1.993, -5.654], [0.015, 6.114, -5.636], [-8.033, 5.993, -5.691], [-8.022, 9.993, -5.682], [-4.007, 2.012, -5.709], [-4.037, 6.038, -5.699], [-4.02, 10.008, -5.734], [-6.02, 10.033, -4.257], [-10.033, 6.02, -4.257], [-6.02, 2.007, -4.257], [-6.02, 6.02, -4.257], [2.007, 6.02, -4.257], [-2.007, 2.007, -4.257], [-2.007, 6.02, -4.257], [-10.033, 4.013, -2.838], [-10.033, 8.027, -2.838], [-6.02, 4.013, -2.838], [-6.02, 8.027, -2.838], [2.007, 8.027, -2.838], [-2.007, 4.013, -2.838], [-2.007, 8.027, -2.838], [-4.013, 8.027, -1.419], [-8.027, 4.013, -1.419], [0.0, 8.027, -1.419], [-4.013, 4.013, -1.419], [-8.027, 8.027, -1.419], [0.0, 0.0, -1.419], [0.0, 4.013, -1.419], [-4.013, 10.033, 0.0], [-8.027, 6.02, 0.0], [-4.013, 2.007, 0.0], [-4.013, 6.02, 0.0], [-8.027, 10.033, 0.0], [0.0, 2.007, 0.0], [0.0, 6.02, 0.0], [-2.007, 6.02, 1.419], [-6.02, 2.007, 1.419], [2.007, 6.02, 1.419], [-2.007, 2.007, 1.419], [-6.02, 6.02, 1.419], [-6.02, 10.033, 1.419], [-10.033, 6.02, 1.419], [-2.007, 8.027, 2.838], [-6.02, 4.013, 2.838], [2.007, 8.027, 2.838], [-2.007, 4.013, 2.838], [-6.02, 8.027, 2.838], [-10.033, 4.013, 2.838], [-10.033, 8.027, 2.838], [0.0, 4.013, 4.257], [0.0, 8.027, 4.257], [-8.027, 8.027, 4.257], [0.0, 0.0, 4.257], [-4.013, 4.013, 4.257], [-4.013, 8.027, 4.257], [-8.027, 4.013, 4.257], [-0.03, 6.016, 5.659], [-4.06, 1.984, 5.661], [-8.105, 9.997, 5.684], [0.042, 2.021, 5.703], [-3.89, 6.052, 5.588], [-3.978, 10.07, 5.842], [-8.043, 6.003, 5.704], [-5.88, 5.931, 6.938], [-2.044, 2.019, 7.021], [-1.979, 6.135, 7.12], [1.907, 5.984, 7.142], [-6.158, 10.006, 7.153], [-10.016, 5.928, 7.218], [-1.885, 9.981, 7.351], [-2.47, 4.077, 8.298], [-5.973, 7.88, 8.346], [-5.156, 4.138, 8.463], [1.996, 8.043, 8.458], [-7.914, 5.882, 8.883], [-1.558, 7.948, 8.855], [1.592, 4.321, 9.013], [-7.137, 11.103, 9.227], [-10.47, 5.613, 9.694], [-0.638, 3.594, 9.926], [-8.69, 3.516, 9.926], [-3.875, 7.622, 9.908], [-8.895, 9.768, 10.51], [-6.063, 2.911, 10.538], [0.59, 6.994, 10.577], [-5.887, 5.665, 10.612], [-3.552, 1.676, 10.639], [-3.512, 4.277, 10.696], [-6.455, 8.325, 10.759], [-0.957, 0.589, 10.721], [-8.777, 7.113, 11.022], [-1.414, 5.585, 11.718], [-4.203, 9.662, 11.715], [-1.654, 8.278, 11.749], [-6.695, 11.059, 11.931], [1.053, 4.415, 12.026], [-10.92, 5.711, 12.162], [-8.259, 4.545, 12.196], [-4.042, 6.886, 12.302], [-1.451, 2.923, 12.334], [2.487, 6.68, 12.699], [-5.494, 4.662, 12.788], [1.137, 8.706, 12.857], [-8.192, 8.829, 12.889], [-4.21, 2.575, 12.886], [-6.762, 6.634, 12.947], [-6.568, 2.604, 13.422], [-5.82, 8.753, 13.5], [0.159, 6.655, 13.545], [-3.18, 4.645, 13.68], [-0.527, 0.629, 13.669], [-9.169, 6.72, 13.767], [-4.826, 10.76, 14.322], [0.493, 2.712, 14.386], [-2.167, 6.73, 14.352], [-10.198, 4.634, 14.368], [-0.836, 4.646, 14.393], [-3.526, 8.658, 14.384], [1.947, 4.952, 15.044], [-0.762, 8.92, 15.052], [-7.408, 4.935, 15.075], [-7.617, 10.455, 15.079], [-2.303, 2.391, 15.118], [-4.923, 6.406, 15.107], [1.815, 7.662, 15.135], [-4.918, 3.625, 15.127], [-7.459, 7.733, 15.155], [-9.52, 3.673, 16.487], [-0.158, 3.668, 16.499], [-2.839, 7.678, 16.505], [-0.064, 0.912, 16.553], [-2.743, 4.932, 16.56], [-5.408, 8.958, 16.545], [-9.632, 6.427, 16.583], [-0.278, 6.421, 16.537], [-2.957, 10.422, 16.548], [1.159, 8.635, 17.259], [-5.515, 4.634, 17.261], [-8.186, 8.657, 17.26], [2.513, 6.72, 17.253], [-4.195, 2.698, 17.253], [-6.849, 6.726, 17.275], [-1.175, 8.68, 18.035], [-7.849, 4.678, 18.039], [1.514, 4.681, 18.033], [-1.855, 2.658, 18.023], [-4.515, 6.681, 18.05], [-7.188, 10.7, 18.031], [-10.196, 4.717, 18.803], [-0.84, 4.72, 18.749], [-3.509, 8.729, 18.802], [0.498, 2.62, 18.765], [-2.178, 6.642, 18.834], [-4.849, 10.656, 18.791], [0.602, 6.945, 19.507], [-6.072, 2.93, 19.489], [-8.747, 6.944, 19.48], [3.062, 8.407, 19.506], [-3.625, 4.416, 19.519], [-6.291, 8.429, 19.514], [-3.541, 1.654, 19.581], [-6.17, 5.673, 19.608], [-8.848, 9.702, 19.586]]}, "structure_relaxed_in_r2scan": {"lattice_angstrom": [[4.013, 8.027, 0.0], [-12.04, 4.013, 0.0], [2.589, -4.202, 36.748]], "species": ["Ti", "Zn", "Zn", "Zn", "Ti", "Ti", "Ti", "Ti", "Ti", "Zn", "Zn", "Zn", "Zn", "Zn", "Zn", "Zn", "Zn", "Zn", "Zn", "Zn", "Zn", "Ge", "Zn", "Ge", "Zn", "Zn", "Ti", "Ti", "Ti", "Ti", "Ti", "Zn", "Zn", "Zn", "Ti", "Ge", "Ge", "Ge", "Ge", "Zn", "Zn", "Ti", "Zn", "Ge", "Ge", "Ge", "Ge", "Ge", "Ge", "Ge", "Ge", "Ge", "Ge", "Ge", "Ge", "Ge", "Ge", "Ge", "Ge", "Ge", "Ge", "Ge", "Ge", "Ge", "Ge", "Ge", "Ge", "Ge", "Ge", "Ge", "Ge", "Ge", "Ge", "Ge", "Ge", "Ge", "Ge", "Ge", "Ge", "Ge", "Ge", "Ge", "Ge", "Ge", "Ge", "Ge", "Ge", "Ge", "Ge", "Ge", "Ge", "Ge", "Ge", "Ge", "Ge", "Ge", "Ge", "Ge", "Ge", "Ge", "Ge", "Ge", "Ge", "Ge", "Ge", "Ge", "Ge", "Ge", "Ge", "Ge", "Ge", "Ge", "Ge", "Ge", "Ge", "Ge", "Ge", "Ge", "Ge", "Ge", "Ge", "Ge", "Ge", "Ge", "Ge", "Ge", "Ge", "Ge", "Ge", "Ge", "Ge", "Ge", "Ge", "Ge", "Ge", "Ge", "Ge", "Ge", "Ge", "Ti", "Ge", "Ge", "Ge", "Ti", "Zn", "Ge", "Ge", "Zn", "Ti", "Ti", "Zn", "Ge", "Ti", "Ti", "Ti", "Ge", "Ge", "Zn", "Ti", "Ti", "Ti", "Zn", "Ti", "Ti", "Ti", "Zn", "Zn", "Zn", "Zn", "Zn", "Zn", "Zn", "Zn", "Zn", "Zn", "Zn", "Zn", "Zn", "Zn", "Zn", "Zn", "Zn", "Zn", "Ti", "Ti", "Ti", "Ti", "Ti", "Ti", "Zn", "Zn", "Zn", "Zn", "Zn", "Zn", "Ti", "Ti", "Ti", "Ti", "Ti", "Ti", "Zn", "Zn", "Zn", "Zn", "Zn", "Zn", "Zn", "Zn", "Zn", "Zn", "Zn", "Zn", "Zn", "Zn", "Zn", "Zn", "Zn", "Zn", "Ti", "Ti", "Ti", "Ti", "Ti", "Ti", "Zn", "Zn", "Zn"], "cartesian_positions_angstrom": [[-4.08, 7.071, -15.868], [-10.777, 5.875, -15.834], [-4.055, 9.822, -15.828], [-1.461, 5.889, -15.832], [-1.475, 8.658, -15.837], [1.149, 4.633, -15.725], [-1.299, 3.178, -15.693], [-8.223, 4.538, -15.688], [-6.613, 11.136, -15.658], [2.611, 6.829, -14.974], [1.256, 8.938, -14.974], [-5.492, 4.839, -14.969], [-6.768, 6.807, -14.983], [-4.076, 2.831, -14.942], [-8.047, 8.962, -14.927], [-9.121, 6.893, -14.442], [-0.403, 0.887, -14.419], [0.21, 6.868, -14.426], [-3.1, 4.959, -14.318], [-5.637, 8.812, -14.266], [-6.442, 2.686, -14.222], [-2.829, 7.865, -13.84], [0.537, 2.99, -13.519], [-4.778, 10.981, -13.459], [-10.126, 4.85, -13.464], [-0.78, 4.892, -13.418], [-0.653, 8.986, -12.846], [-4.918, 6.526, -12.814], [2.026, 5.174, -12.742], [-7.39, 5.144, -12.759], [-2.11, 2.627, -12.613], [1.96, 7.904, -12.616], [-4.952, 3.783, -12.501], [-7.392, 7.902, -12.574], [-7.523, 10.622, -12.552], [-9.433, 6.767, -11.802], [-0.022, 1.097, -11.757], [-2.862, 5.055, -11.712], [-0.031, 6.644, -11.703], [-5.29, 8.953, -11.664], [-3.081, 7.9, -11.349], [0.122, 3.901, -10.901], [-8.107, 3.292, -10.924], [-3.826, 2.105, -10.806], [-6.291, 5.751, -10.477], [2.601, 5.983, -10.274], [-2.12, 9.87, -10.042], [-6.719, 10.05, -9.977], [-1.651, 2.191, -9.726], [-1.582, 5.916, -9.749], [-10.51, 6.012, -9.698], [-5.979, 4.017, -8.667], [-6.166, 7.852, -8.794], [2.136, 7.953, -8.677], [1.957, 4.161, -8.49], [-10.027, 3.921, -8.512], [-2.004, 7.987, -8.446], [-1.962, 4.057, -8.198], [-4.15, 7.977, -7.214], [0.102, 8.019, -7.162], [-7.962, 3.985, -7.146], [-8.008, 7.951, -7.138], [-4.104, 4.018, -7.04], [-8.022, 12.003, -7.075], [0.075, 4.064, -6.918], [0.013, 1.974, -5.648], [0.016, 6.096, -5.626], [-8.034, 5.981, -5.688], [-8.028, 9.978, -5.69], [-4.004, 1.981, -5.684], [-4.04, 6.046, -5.681], [-4.024, 9.987, -5.731], [-6.02, 10.033, -4.257], [-10.033, 6.02, -4.257], [-6.02, 2.007, -4.257], [-6.02, 6.02, -4.257], [2.007, 6.02, -4.257], [-2.007, 2.007, -4.257], [-2.007, 6.02, -4.257], [-10.033, 4.013, -2.838], [-10.033, 8.027, -2.838], [-6.02, 4.013, -2.838], [-6.02, 8.027, -2.838], [2.007, 8.027, -2.838], [-2.007, 4.013, -2.838], [-2.007, 8.027, -2.838], [-4.013, 8.027, -1.419], [-8.027, 4.013, -1.419], [0.0, 8.027, -1.419], [-4.013, 4.013, -1.419], [-8.027, 8.027, -1.419], [0.0, 0.0, -1.419], [0.0, 4.013, -1.419], [-4.013, 10.033, 0.0], [-8.027, 6.02, 0.0], [-4.013, 2.007, 0.0], [-4.013, 6.02, 0.0], [-8.027, 10.033, 0.0], [0.0, 2.007, 0.0], [0.0, 6.02, 0.0], [-2.007, 6.02, 1.419], [-6.02, 2.007, 1.419], [2.007, 6.02, 1.419], [-2.007, 2.007, 1.419], [-6.02, 6.02, 1.419], [-6.02, 10.033, 1.419], [-10.033, 6.02, 1.419], [-2.007, 8.027, 2.838], [-6.02, 4.013, 2.838], [2.007, 8.027, 2.838], [-2.007, 4.013, 2.838], [-6.02, 8.027, 2.838], [-10.033, 4.013, 2.838], [-10.033, 8.027, 2.838], [0.0, 4.013, 4.257], [0.0, 8.027, 4.257], [-8.027, 8.027, 4.257], [0.0, 0.0, 4.257], [-4.013, 4.013, 4.257], [-4.013, 8.027, 4.257], [-8.027, 4.013, 4.257], [-0.021, 6.013, 5.652], [-4.049, 1.987, 5.653], [-8.078, 9.994, 5.676], [0.047, 2.018, 5.682], [-3.882, 6.055, 5.576], [-3.982, 10.074, 5.829], [-8.055, 6.012, 5.708], [-5.861, 5.874, 6.926], [-2.022, 2.013, 7.007], [-1.975, 6.152, 7.106], [1.925, 5.961, 7.122], [-6.139, 9.957, 7.165], [-10.051, 5.958, 7.248], [-1.88, 9.979, 7.327], [-2.466, 4.087, 8.252], [-5.907, 7.833, 8.329], [-5.085, 4.093, 8.454], [1.9, 8.026, 8.431], [-7.844, 5.872, 8.865], [-1.479, 7.961, 8.841], [1.477, 4.304, 9.014], [-7.1, 11.081, 9.232], [-10.472, 5.602, 9.69], [-0.739, 3.415, 9.904], [-8.642, 3.526, 9.91], [-3.86, 7.683, 9.927], [-8.898, 9.775, 10.493], [-6.048, 2.885, 10.536], [0.614, 7.051, 10.578], [-5.81, 5.668, 10.569], [-3.56, 1.679, 10.654], [-3.461, 4.264, 10.688], [-6.444, 8.317, 10.732], [-0.987, 0.582, 10.712], [-8.771, 7.133, 10.948], [-1.387, 5.555, 11.689], [-4.211, 9.683, 11.695], [-1.702, 8.256, 11.711], [-6.652, 11.046, 11.903], [1.038, 4.392, 11.97], [-10.935, 5.693, 12.156], [-8.276, 4.583, 12.213], [-4.042, 6.886, 12.312], [-1.457, 2.891, 12.369], [2.477, 6.665, 12.689], [-5.493, 4.658, 12.748], [1.13, 8.697, 12.86], [-8.202, 8.806, 12.851], [-4.212, 2.575, 12.881], [-6.757, 6.638, 12.922], [-6.57, 2.604, 13.398], [-5.834, 8.773, 13.493], [0.138, 6.642, 13.523], [-3.184, 4.64, 13.681], [-0.52, 0.604, 13.664], [-9.178, 6.725, 13.764], [-4.816, 10.762, 14.318], [0.482, 2.706, 14.384], [-2.177, 6.719, 14.363], [-10.193, 4.633, 14.367], [-0.839, 4.642, 14.39], [-3.531, 8.651, 14.357], [1.949, 4.957, 15.006], [-0.755, 8.915, 15.042], [-7.409, 4.938, 15.053], [-7.633, 10.433, 15.054], [-2.326, 2.38, 15.122], [-4.937, 6.378, 15.086], [1.805, 7.655, 15.13], [-4.927, 3.619, 15.124], [-7.469, 7.72, 15.148], [-9.52, 3.68, 16.491], [-0.16, 3.671, 16.5], [-2.85, 7.686, 16.506], [-0.043, 0.92, 16.547], [-2.72, 4.946, 16.575], [-5.406, 8.962, 16.523], [-9.646, 6.446, 16.616], [-0.29, 6.419, 16.551], [-2.968, 10.41, 16.562], [1.16, 8.632, 17.271], [-5.517, 4.634, 17.263], [-8.184, 8.657, 17.266], [2.509, 6.716, 17.255], [-4.201, 2.696, 17.256], [-6.852, 6.722, 17.28], [-1.176, 8.673, 18.045], [-7.848, 4.676, 18.052], [1.515, 4.683, 18.053], [-1.858, 2.654, 18.028], [-4.524, 6.679, 18.048], [-7.188, 10.699, 18.03], [-10.196, 4.716, 18.806], [-0.843, 4.716, 18.762], [-3.518, 8.725, 18.807], [0.494, 2.624, 18.78], [-2.192, 6.636, 18.837], [-4.848, 10.662, 18.81], [0.602, 6.966, 19.542], [-6.055, 2.924, 19.494], [-8.735, 6.948, 19.508], [3.068, 8.399, 19.523], [-3.645, 4.418, 19.542], [-6.312, 8.438, 19.52], [-3.544, 1.651, 19.597], [-6.169, 5.674, 19.625], [-8.838, 9.708, 19.605]]}}], "notes_on_the_results": {"notes": ["in its cell the two crystals have mixed, so the interface isn't abrupt: the barrier there is that of the mixed layer found, and not of the contact's own crystal and face, and the interface energy includes the heat of that reaction, as far as this thin cell and short search let it go", "the search could add or remove atoms at the chemical potentials given, as if from a reservoir, and the interface energy includes what that gained; had the two crystals been their only source, with pure elements left over, the same cells would give 0.72 J/m², or less if those elements reacted in turn"]}, "run_times": ["structure search with the learned potential PET-MAD (228 atoms): 1,524 s on 16 vCPUs (AMD EPYC).", "r²SCAN relaxation in our DFT code (228 atoms): 606 s on 60 vCPUs (AMD EPYC).", "r²SCAN single point in our DFT code (228 atoms): 611 s on 60 vCPUs (AMD EPYC)."]}